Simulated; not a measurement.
{"formula": "HfRhIrAl", "space_group": "I-4m2", "property": "orbital make-up of the electronic states", "method": {"name": "r²SCAN, with Löwdin's projections of the states", "program": "our DFT code", "known_error": "In our tests on 61 crystals, our DFT code and VASP agreed within 0.05 eV on a centre and 1 point on a share nine times in ten, but another choice of orbitals often changes a share by 10 to 60% of itself, and typically moves a centre by 0.1 eV, or by 0.3 for an early metal's d and 0.7 for a metal's p."}, "notes": ["Our DFT code projects the states on free atoms' orbitals, made orthogonal by Löwdin's method, and our own script averages over energy, so counts and shares are approximate.", "A shell's centre is the mean energy of the middle 80% of its filled states, over all its element's atoms, and its marks are the means around their 10% and 90% points. Its count includes its share of the bonds, so a formally empty shell has one too.", "Energies are from the Fermi level, and states are counted down to −12 eV, or −17 for Hf 5d and Al 3p. A shell may have gaps between its marks, so its centre is a mean and needn't be a level. Weight in a distant band can pull a mark far out, and the centre too.", "Densities of states are of both spins, and are converged to about 5%, except beside narrow peaks and in dips. Those at the Fermi level are averaged over about 0.1 eV, so beside a steep edge they take in its tail.", "The rest of the states lies in shells that aren't named, such as most elements' outer s, or in no orbital, as between the atoms. Most metals' empty p shells aren't projected on, so their neighbours' counts and shares take in part of that weight.", "These states are calculated without spin–orbit coupling, which would split Hf 5d and Ir 5d."], "values": {"filled_shells": {"Hf 5d": {"electrons_per_atom": 2.9, "centre_eV": -3.72, "lower_mark_eV": -6.4, "upper_mark_eV": -1.2}, "Rh 4d": {"electrons_per_atom": 8.3, "centre_eV": -3.26, "lower_mark_eV": -5.2, "upper_mark_eV": -1.7}, "Ir 5d": {"electrons_per_atom": 8.0, "centre_eV": -3.51, "lower_mark_eV": -5.3, "upper_mark_eV": -1.8}, "Al 3p": {"electrons_per_atom": 2.2, "centre_eV": -4.13, "lower_mark_eV": -6.7, "upper_mark_eV": -1.1}}, "states_at_the_fermi_level_per_eV_per_atom": 0.21, "mean_states_per_eV_per_atom_in_ranges_from_the_fermi_level": {"−1.5 to 0 eV": 0.33, "−0.3 to 0 eV": 0.2, "0 to 0.3 eV": 0.24, "0 to 1.5 eV": 0.5}, "shares_at_the_fermi_level_percent": {"Rh 4d": 27, "Hf 5d": 24, "Ir 5d": 20, "Al 3p": 17, "the rest": 12}, "states_at_the_fermi_level_per_eV_per_atom_of_its_element": {"Hf 5d": 0.2, "Rh 4d": 0.23, "Ir 5d": 0.17, "Al 3p": 0.14}}, "structure": {"cell": {"a": 4.245, "c": 6.854}, "sites": [["Hf", "2a", 0, 0, 0], ["Rh", "2c", 0, 0.5, 0.25], ["Ir", "2d", 0, 0.5, 0.75], ["Al", "2b", 0, 0, 0.5]], "relaxed_in": "r²SCAN", "starting_structure": "a calculated one from the Open Quantum Materials Database"}, "ground_state": {"method": "r²SCAN", "program": "our DFT code", "energy_above_hull_meV_per_atom": 17, "magnetic_order": "none"}, "notes_on_the_results": {"notes": ["Within 1.5 eV of the Fermi level the density of states, per eV and atom and averaged over about 0.1 eV, is highest (0.82) at +1.00 eV. It stays above half of that from +0.43 to +1.38 eV. Within 1.5 eV of the Fermi level it is lowest (0.20) at −0.10 eV."]}, "run_times": {"this_property": ["Our DFT code, r²SCAN single point with density of states (4 atoms, 10×10×10 k-mesh, 19×19×19 k-mesh for the density of states): 48 s on 4 vCPUs (AMD EPYC)."]}}